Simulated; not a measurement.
{"formula": "I", "space_group": "Cmce", "property": "the gap and the moments in HISS, a hybrid with two range separations", "method": {"name": "a middle-range hybrid, starting from the crystal as relaxed in r²SCAN+rVV10", "program": "dft", "run_in": "HISS", "in_general": "HISS has exact exchange only at middle range (Lucero et al., 2012). Spin–orbit coupling and zero-point motion are left out. Allowing for those, in our tests it usually beat HSE06 in main-group semiconductors above 1.5 eV (tetrahedral ones mostly within 0.3), copper and silver halides, and wide-gap ionic crystals, though there it stays too narrow. Narrower gaps were too wide, and transition-metal oxides' by up to 3 eV. The DFT code gives the levels and the moments, and our own scripts find the band edges among them.", "caveats": ["Spin–orbit coupling, which is left out, may narrow this gap. In our tests on 207 iodides, pooled over methods from PBE and r²SCAN to hybrids and G₀W₀, it took 0.2 eV off the gap in the median, and up to 0.5.", "The authors of HISS fitted its three parameters partly to the band gaps of a small set of solids, and this crystal may have been among them."]}, "notes": ["The DFT code calculated the crystal as relaxed in r²SCAN+rVV10, with no atom moved, in HISS, which has exact exchange only at middle range, on PBE: at most 36%, where two electrons are 0.8 Å apart, and none where they meet or are far apart."], "values": {"band_gap_by_HISS_in_eV": 1.99, "excess_of_the_least_direct_gap_over_the_band_gap_by_HISS_in_eV": 0.35}, "structure": {"cell": {"a": 7.337, "b": 4.545, "c": 9.757}, "sites": [["I", "8f", 0, 0.1622, 0.1207]], "relaxed_in": "r²SCAN+rVV10", "starting_structure": "a measured one from the Crystallography Open Database"}, "notes_on_the_results": {"notes": ["Band gap (HISS): 1.99 eV, indirect, from the zone-boundary point k = (0.5, 0.5, 0.5) to a point near k = (1, 0.11, 0). The least direct gap is 2.34 eV, at Γ. Spin–orbit coupling, which is left out, may narrow this gap. In our tests on 207 iodides, pooled over methods from PBE and r²SCAN to hybrids and G₀W₀, it took 0.2 eV off the gap in the median, and up to 0.5. r²SCAN+rVV10's own gap is 1.14 eV, from Γ to a point near k = (1, 0.11, 0), and its least direct gap is 1.33 eV. Here k is in the reciprocal axes of the conventional cell."]}, "run_times": {"this_calculation": ["HISS single point with band energies (4 atoms, 147 k-points, bands at 8 k-points): 60 s on 16 vCPUs (AMD EPYC)."]}}